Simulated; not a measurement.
{"material": "amorphous Nb₅₄Hf₄₆ oxide", "nominal_atomic_percent": {"Hf": 14.07, "Nb": 16.51, "O": 69.42}, "how_its_cells_were_made": "The learned potential PET-MAD-S 1.6 cooled 6 melts of about 99 atoms (starting temperature 3900 to 4400 K) at 85 to 97 K/ps, with its pressure corrected to DFT's, to 45% of their starting temperature, and then to 300 K in a few ps. VASP, in r²SCAN+rVV10 without spin, then relaxed each glass's atoms and volume at 0 K. Springs kept the hot anions from pairing. So fast a quench leaves more disorder than a real glass has, and the composition may really crystallise or unmix.", "cell": "Number 6 of 6. One cell's values scatter about the glass's.", "atoms_in_the_cell": {"Hf": 14, "Nb": 16, "O": 68}, "structure": {"method": "A learned potential's quench, last relaxed in r²SCAN+rVV10 by our DFT code.", "cubic_cell_side_angstrom": 11.047, "positions_angstrom": {"Hf": [[4.1, 5.05, 6.86], [6.8, 6.64, 6.51], [0.23, 0.1, 8.99], [7.2, 4.27, 4.3], [9.07, 1.86, 5.81], [2.15, 8.26, 9.64], [1.6, 2.78, 6.66], [5.04, 2.99, 9.85], [8.56, 1.64, 2.18], [9.55, 4.33, 7.47], [10.03, 4.48, 1.13], [9.08, 7.81, 4.47], [2.7, 10.83, 4.5], [7.64, 5.75, 9.69]], "Nb": [[0.72, 2.93, 3.42], [4.49, 6.26, 10.0], [5.8, 9.13, 9.19], [8.39, 10.01, 6.67], [2.56, 0.73, 1.21], [5.61, 0.21, 0.39], [3.51, 0.26, 8.06], [7.29, 6.25, 1.88], [1.3, 5.76, 4.37], [1.8, 5.01, 9.84], [10.71, 10.53, 3.63], [3.22, 8.04, 6.53], [10.52, 7.56, 8.14], [3.74, 2.79, 3.96], [0.82, 7.76, 1.76], [8.33, 2.39, 9.71]], "O": [[8.59, 2.91, 0.63], [10.9, 6.45, 1.04], [7.86, 5.46, 7.68], [1.53, 8.83, 0.44], [1.64, 1.15, 7.86], [10.75, 5.86, 7.3], [9.71, 0.07, 2.12], [3.21, 8.92, 4.92], [4.89, 10.84, 9.43], [7.43, 8.47, 5.79], [6.07, 6.28, 0.15], [1.94, 1.83, 4.79], [2.53, 6.15, 5.8], [0.7, 4.02, 5.18], [5.93, 4.83, 5.9], [3.91, 0.96, 3.35], [10.47, 2.63, 2.08], [8.44, 4.81, 2.64], [3.63, 0.3, 6.23], [5.06, 4.82, 8.61], [7.33, 9.71, 8.22], [9.76, 8.34, 6.6], [9.06, 7.23, 9.17], [4.25, 1.78, 0.31], [5.46, 3.24, 3.75], [4.01, 10.47, 1.07], [3.63, 4.4, 10.51], [10.67, 8.66, 2.95], [6.84, 3.89, 10.0], [6.21, 7.2, 8.77], [0.83, 6.63, 9.46], [4.24, 8.23, 10.14], [6.62, 1.47, 10.14], [7.98, 2.31, 3.94], [9.22, 9.93, 4.64], [1.39, 0.74, 10.91], [2.62, 4.28, 3.58], [0.25, 4.73, 2.84], [6.08, 5.65, 3.05], [8.05, 7.72, 2.69], [8.01, 6.17, 4.97], [6.47, 9.57, 10.88], [1.61, 8.25, 7.44], [0.86, 10.38, 5.1], [1.99, 6.93, 2.97], [8.57, 5.76, 0.41], [10.5, 1.49, 4.33], [1.55, 10.79, 2.64], [2.31, 10.25, 9.12], [10.68, 2.66, 7.03], [0.02, 9.18, 9.21], [8.26, 2.43, 7.84], [0.64, 4.1, 10.87], [8.7, 3.81, 5.69], [9.31, 4.19, 9.49], [9.75, 1.13, 9.83], [2.74, 6.51, 10.91], [2.14, 2.37, 2.19], [10.82, 6.72, 4.64], [9.9, 11.02, 7.31], [3.33, 6.6, 8.41], [4.14, 2.04, 8.38], [6.79, 0.71, 1.7], [7.61, 0.46, 5.97], [3.57, 3.35, 5.89], [2.11, 4.18, 8.1], [4.83, 6.96, 6.36], [4.3, 9.25, 7.64]]}}, "density": {"method": "The volume that VASP's r²SCAN+rVV10 gave after the learned potential's quench.", "known_error": "It was 4% from the measured density (root mean square) in 45 oxide glasses and dense films.", "g_per_cm3": 6.25}, "thermal_conductivity": {"method": "Calculated by the harmonic theory of Allen and Feldman, in r²SCAN+rVV10 without spin, by our plane-wave PAW DFT code. That relaxed the cell's atoms again at its volume, to 0.003 eV/Å, and found its force constants by perturbation theory, at 500 eV and Γ. They were interpolated to 4×4×4 wavevectors, with the long-ranged forces of the Born charges. A mode's diffusivity sums its couplings to the others by the heat flux, and we gave that sum's delta function a Gaussian's standard deviation of 1.2 meV, which is four spacings of the lower half of the modes. The modes have Bose–Einstein statistics, and the structure is frozen at every temperature. Anharmonicity, the long free paths of sound waves, any electrons' heat and a film's interfaces are left out.", "known_error": "It usually reads low, and it failed its check on films. For about 55 bulk oxide glasses at room temperature, it gave a median 0.8 of the measured value, and 0.65 to 1.1 for eight in ten. About a quarter of those were measured as diffusivities, which we multiplied by our own heat capacities. For 19 oxide and nitride films the median was 0.8 too, but that range was 0.5 to 1.6, and it predicted the changes between one laboratory's films no better than assuming none. In–Zn and In–Ga–Zn oxides read 0.45 to 0.75, and no oxide of Hf or Zr could be checked. Other temperatures are nearly unchecked, and the cold values can be much lower still, as Si₃N₄'s was at 100 K.", "at_300_k_w_per_m_k": 0.694, "along_x_y_and_z_at_300_k_w_per_m_k": [0.746, 0.707, 0.629], "by_temperature_w_per_m_k": {"100 K": 0.333, "150 K": 0.464, "200 K": 0.564, "250 K": 0.638, "300 K": 0.694, "400 K": 0.766, "500 K": 0.807, "600 K": 0.833}}, "dielectric_response": {"method": "Perturbation theory in r²SCAN+rVV10 by our DFT code, on a shifted 2×2×2 mesh, with the ions' part from the harmonic modes at Γ. One soft mode can dominate that part in a cell.", "known_error": "These weren't themselves checked against measurements. In 356 oxide cells both constants were a median 2% above those of a method in VASP, whose static constant erred by about 25% against measured oxides. That one was 1.6 to 1.8 times too high for five of nine films with much La or Zr, and only 0.4 to 0.6 of the four highest measured constants, those of Nb₂O₅, SrTa₂O₆, LaLuO₃ and a bismuth borate.", "electronic_dielectric_constant": 4.35, "static_dielectric_constant": 18.8, "mean_born_charges_e": {"Hf": 5.27, "Nb": 5.79, "O": -2.45}}, "run_times": ["r²SCAN+rVV10 relaxation, perturbation theory with a field and Allen–Feldman sums in our DFT code (98 atoms): 686 s on 16 vCPUs (AMD EPYC)."]}